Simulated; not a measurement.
{"formula": "Fe4Pd5Pt2", "space_group": "C2/m", "property": "orbital make-up of the electronic states", "method": {"name": "r²SCAN, with Löwdin's projections of the states", "program": "our DFT code", "known_error": "In our tests on 61 crystals, our DFT code and VASP agreed within 0.05 eV on a centre and 1 point on a share nine times in ten, but another choice of orbitals often changes a share by 10 to 60% of itself, and typically moves a centre by 0.1 eV, or by 0.3 for an early metal's d and 0.7 for a metal's p."}, "notes": ["Our DFT code projects the states on free atoms' orbitals, made orthogonal by Löwdin's method, and our own script averages over energy, so counts and shares are approximate.", "A shell's centre is the mean energy of the middle 80% of its filled states, over all its element's atoms, and its marks are the means around their 10% and 90% points. Its count includes its share of the bonds, so a formally empty shell has one too.", "Energies are from the Fermi level, and states are counted down to −12 eV. A shell may have gaps between its marks, so its centre is a mean and needn't be a level. Weight in a distant band can pull a mark far out, and the centre too.", "Densities of states are of both spins, and are converged to about 5%, except beside narrow peaks and in dips. Those at the Fermi level are averaged over about 0.1 eV, so beside a steep edge they take in its tail.", "The rest of the states lies in shells that aren't named, such as most elements' outer s, or in no orbital, as between the atoms. Most metals' empty p shells aren't projected on, so their neighbours' counts and shares take in part of that weight.", "These states are calculated without spin–orbit coupling, which would split Pt 5d.", "The remaining notes are on the crystal's structure and ground state.", "r²SCAN puts the magnetic metals Cr, Fe and Co too low in energy beside many of their compounds, so one that has been made can seem unstable, most of all where that element is among its competing phases.", "r²SCAN can give a metal moments that are too large, or that the real one lacks, and can choose the wrong order."], "values": {"filled_shells": {"Fe 3d": {"electrons_per_atom": 6.5, "centre_eV": -3.59, "lower_mark_eV": -5.5, "upper_mark_eV": -1.0}, "Pd 4d": {"electrons_per_atom": 9.3, "centre_eV": -3.17, "lower_mark_eV": -5.3, "upper_mark_eV": -1.2}, "Pt 5d": {"electrons_per_atom": 9.0, "centre_eV": -3.54, "lower_mark_eV": -5.7, "upper_mark_eV": -1.2}}, "states_at_the_fermi_level_per_eV_per_atom": 0.59, "mean_states_per_eV_per_atom_in_ranges_from_the_fermi_level": {"−1.5 to 0 eV": 0.93, "−0.3 to 0 eV": 0.54, "0 to 0.3 eV": 0.62, "0 to 1.5 eV": 0.87}, "shares_at_the_fermi_level_percent": {"Fe 3d": 44, "Pd 4d": 25, "Pt 5d": 10, "the rest": 22}, "states_at_the_fermi_level_per_eV_per_atom_of_its_element": {"Fe 3d": 0.72, "Pd 4d": 0.33, "Pt 5d": 0.31}}, "structure": {"cell": {"a": 8.714, "b": 3.933, "c": 9.308, "beta": 101.16}, "sites": [["Fe", "4i", 0.1957, 0, 0.2762], ["Fe", "4i", 0.4424, 0, 0.177], ["Pd", "2a", 0, 0, 0], ["Pd", "4i", 0.2839, 0, 0.9041], ["Pd", "4i", 0.3597, 0, 0.5527], ["Pt", "4i", 0.0777, 0, 0.6474]], "relaxed_in": "r²SCAN", "starting_structure": "a calculated one from the Alexandria database"}, "ground_state": {"method": "r²SCAN", "program": "our DFT code", "energy_above_hull_meV_per_atom": 34, "magnetic_order": "ferromagnetic"}, "notes_on_the_results": {"notes": ["Within 1.5 eV of the Fermi level the density of states, per eV and atom and averaged over about 0.1 eV, is highest (1.54) at −1.30 eV. Within 1.5 eV of the Fermi level it is lowest (0.54) at −0.15 eV."]}, "run_times": {"this_property": ["Our DFT code, r²SCAN single point with density of states (11 atoms, 400 k-points, 2,592-point k-mesh for the density of states, spin-polarised): 2.4 min on 16 vCPUs (AMD EPYC)."]}}